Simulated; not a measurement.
{"formula": "RbAgF4", "space_group": "I4/mcm", "property": "orbital make-up of the electronic states", "method": {"name": "r²SCAN, with Löwdin's projections of the states", "program": "our DFT code", "known_error": "In our tests on 61 crystals, our DFT code and VASP agreed within 0.05 eV on a centre and 1 point on a share nine times in ten, but another choice of orbitals often changes a share by 10 to 60% of itself, and typically moves a centre by 0.1 eV, or by 0.3 for an early metal's d and 0.7 for a metal's p."}, "notes": ["Our DFT code projects the states on free atoms' orbitals, made orthogonal by Löwdin's method, and our own script averages over energy, so counts and shares are approximate.", "A shell's centre is the mean energy of the middle 80% of its filled states, over all its element's atoms, and its marks are the means around their 10% and 90% points. Its count includes its share of the bonds, so a formally empty shell has one too.", "What a shell has below the lowest energy that is counted, as in the 2s bands of N, O and F, is left out, so its count can be short.", "Energies are from the valence-band top, and states are counted down to −12 eV, or −17 for Rb 4p. A shell may have gaps between its marks, so its centre is a mean and needn't be a level. Weight in a distant band can pull a mark far out, and the centre too.", "The shares of the highest filled and the lowest empty state are means over any states that are degenerate with them. Those within 0.3 eV can differ, since a flatter band nearby can outweigh that state.", "The rest of the states lies in shells that aren't named, such as most elements' outer s, or in no orbital, as between the atoms. Most metals' empty p shells aren't projected on, so their neighbours' counts and shares take in part of that weight.", "These states are calculated without spin–orbit coupling, which would split Rb 4p.", "The remaining notes are on the crystal's structure and ground state.", "In our tests on oxides and fluorides of Cu or Ag that is beyond divalent, the gap in r²SCAN was typically 45 to 65% narrower than HSE06's, which may itself be too wide."], "structure": {"cell": {"a": 5.984, "c": 12.238}, "sites": [["Rb", "4a", 0, 0, 0.25], ["Ag", "4d", 0, 0.5, 0], ["F", "16l", 0.1626, 0.6626, 0.1094]], "relaxed_in": "r²SCAN", "starting_structure": "a calculated one, made by putting other elements into a structure from the Materials Project or the Crystallography Open Database and relaxing it with the learned potential PET-OMat"}, "values": {"filled_shells": {"Rb 4p": {"electrons_per_atom": 6.0, "centre_eV": -6.66, "lower_mark_eV": -6.8, "upper_mark_eV": -6.0}, "Ag 4d": {"electrons_per_atom": 8.9, "centre_eV": -2.78, "lower_mark_eV": -4.9, "upper_mark_eV": -0.2}, "F 2p": {"electrons_per_atom": 5.6, "centre_eV": -1.68, "lower_mark_eV": -4.2, "upper_mark_eV": -0.3}}, "shares_within_0.3_eV_of_the_valence_band_top_percent": {"F 2p": 66, "Ag 4d": 32, "the rest": 2}, "shares_within_0.3_eV_of_the_conduction_band_bottom_percent": {"F 2p": 53, "Ag 4d": 44, "the rest": 3}, "shares_of_the_highest_filled_state_percent": {"F 2p": 63, "Ag 4d": 36, "the rest": 2}, "shares_of_the_lowest_empty_state_percent": {"F 2p": 52, "Ag 4d": 44, "the rest": 5}}, "ground_state": {"method": "r²SCAN", "program": "our DFT code", "energy_above_hull_meV_per_atom": 9, "magnetic_order": "none"}, "notes_on_the_results": {"notes": ["The highest energy at which Rb 4p holds most of the states is −6.51 eV, and the next band begins 1.10 eV above that.", "The remaining notes are on the crystal's structure and ground state.", "The crystal lies 9 meV per atom above another structure of this formula, one built by analogy with a form of RbMnF₄, in space group P2_1/c."]}, "run_times": {"this_property": ["Our DFT code, r²SCAN single point with density of states (12 atoms, 5×5×5 k-mesh, 11×11×11 k-mesh for the density of states): 9 s on 16 vCPUs (AMD EPYC)."]}}